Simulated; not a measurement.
{"formula": "CuGaZrS3", "space_group": "Cmcm", "property": "band gap", "method": {"name": "HSE06, without phonons or spin–orbit coupling, but for the values that name the coupling", "program": "dft", "known_error": "In our tests on nine compounds of Cu with an early transition metal, HSE06 was usually too wide, by 0.3 eV on average, and in two such oxides of Ag it was within 0.25."}, "notes": ["Coordinates of k are in the reciprocal axes of the conventional cell."], "values": {"band_gap_eV": 1.24, "gap_type": "indirect", "valence_top_at": "Γ", "conduction_bottom_at": "zone-boundary point k = (0, 1, 0.5)", "least_direct_gap_eV": 1.28, "least_direct_gap_at": "Γ", "band_gap_with_spin_orbit_eV": 1.24}, "structure": {"cell": {"a": 3.7, "b": 13.214, "c": 9.759}, "sites": [["Cu", "4c", 0, 0.4624, 0.25], ["Ga", "4c", 0, 0.7372, 0.25], ["Zr", "4a", 0, 0, 0], ["S", "4c", 0, 0.0709, 0.25], ["S", "8f", 0, 0.3694, 0.0548]], "relaxed_in": "r²SCAN", "starting_structure": "a calculated one from the Alexandria database"}, "ground_state": {"method": "r²SCAN", "program": "dft", "energy_above_hull_meV_per_atom": 135, "band_gap_eV": 0.81, "magnetic_order": "none"}, "notes_on_the_results": {"notes": ["Spin–orbit coupling doesn't change the gap in r²SCAN on this structure, and so is taken not to change HSE06's."]}, "run_times": {"this_property": ["HSE06 single point with band energies (12 atoms, 80 k-points, bands at 3 k-points): 29 s on 16 vCPUs (AMD EPYC).", "HSE06 single point (12 atoms, 80 k-points): 22 s on 16 vCPUs (AMD EPYC).", "r²SCAN+SOC single point with band energies (12 atoms, 80 k-points, with a search for the band edges over many further k-points): 15 s on 16 vCPUs (AMD EPYC).", "Together these used 18 vCPU-minutes.", "Of these, the runs added for a study of the band edges with spin–orbit coupling (methods run: r²SCAN+SOC) used 4.0 vCPU-minutes.", "A calculation may also rest on runs that weren't added for it."]}}